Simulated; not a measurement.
{"formula": "In5IBr4", "space_group": "C2/m", "property": "electric field gradients and quadrupole couplings", "method": {"name": "r²SCAN+rVV10", "program": "dft", "known_error": "In our tests on 74 crystals, 83 quadrupole couplings of various elements lay typically 10% from the measured ones, and within 25% four times in five, though small ones can be far off."}, "notes": ["The gradients are for atoms at rest. Vzz is the tensor's principal value of largest size. A coupling is the size of eQVzz/h, for the isotope's tabulated quadrupole moment Q (Stone, IAEA, INDC(NDS)-0833, 2021). A site's number counts its element's sites in the structure's order.", "Spin–orbit coupling is left out, which can move the gradients at and beside In and I. In our tests it moved some heavy elements' by next to nothing, and Bi's in Bi₂Se₃ by over half."], "caution": "Some of these results are doubtful; see the notes after them.", "structure": {"cell": {"a": 14.359, "b": 4.424, "c": 11.64, "beta": 115.21}, "sites": [["In", "2a", 0, 0, 0], ["In", "4i", 0.2097, 0, 0.8725], ["In", "4i", 0.3569, 0, 0.5655], ["I", "2c", 0, 0, 0.5], ["Br", "4i", 0.2203, 0, 0.2512], ["Br", "4i", 0.4651, 0, 0.1795]], "relaxed_in": "r²SCAN+rVV10", "starting_structure": "a calculated one from the Alexandria database"}, "values": {"sites": {"In1": {"Vzz_1e21_V_per_m2": -2.25, "asymmetry": 0.7, "isotope": "115In", "quadrupole_coupling_size_MHz": 42.0, "highest_NQR_line_MHz": 6.71}, "In2": {"Vzz_1e21_V_per_m2": 5.19, "asymmetry": 0.36, "isotope": "115In", "quadrupole_coupling_size_MHz": 96.8, "highest_NQR_line_MHz": 16.0}, "In3": {"Vzz_1e21_V_per_m2": -4.49, "asymmetry": 0.14, "isotope": "115In", "quadrupole_coupling_size_MHz": 83.8, "highest_NQR_line_MHz": 13.9}, "I": {"Vzz_1e21_V_per_m2": -22.5, "asymmetry": 0.43, "isotope": "127I", "quadrupole_coupling_size_MHz": 375, "highest_NQR_line_MHz": 109}, "Br1": {"Vzz_1e21_V_per_m2": -6.35, "asymmetry": 0.37, "Vzz_axis": "at 77° to its shortest bond (to In)", "isotope": "79Br", "quadrupole_coupling_size_MHz": 47.4, "highest_NQR_line_MHz": 24.3}, "Br2": {"Vzz_1e21_V_per_m2": 5.3, "asymmetry": 0.92, "Vzz_axis": "towards a neighbouring In", "isotope": "79Br", "quadrupole_coupling_size_MHz": 39.5, "highest_NQR_line_MHz": 22.4}}}, "ground_state": {"method": "r²SCAN+rVV10", "program": "dft", "energy_above_hull_meV_per_atom": 63, "magnetic_order": "none"}, "notes_on_the_results": {"notes": ["By Löwdin's projections, Br1's p orbital along the axis of Vzz holds 1.82 electrons, and the two across it 1.75 each on average; Br2's p orbital along the axis of Vzz holds 1.74 electrons, and the two across it 1.79 each on average. These counts move charge from anions to cations, so they compare only between sites with like neighbours, and to about 0.03 electron. In our tests an imbalance of under 0.2 electron followed the gradient poorly.", "Where the asymmetry is near 1, Vzz's sign and axis say little.", "The remaining notes are on the crystal's structure and ground state.", "The crystal's relaxation moved far from the starting structure.", "At its size, the gap in r²SCAN+rVV10 is typically 20 to 40% too narrow, by our tests, and can be under half the real one."]}, "run_times": {"this_property": ["r²SCAN+rVV10 single point with electric field gradients (10 atoms, 120 k-points): 10 s on 16 vCPUs (Intel Xeon).", "r²SCAN+rVV10 single point (10 atoms, 120 k-points): 14 s on 16 vCPUs (Intel Xeon).", "Together these used 6.4 vCPU-minutes."]}}